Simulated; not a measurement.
{"material": "Ge/Zn₀.₀₆₂₅Mg₀.₉₃₇₅S₀.₈₁₂₅Se₀.₁₈₇₅ on GaAs(110)", "family": "junctions between semiconductors of different families", "design": {"substrate": "GaAs", "face": "110", "first": "Ge", "second": "Zn0.0625Mg0.9375S0.8125Se0.1875"}, "junction": "Ge/Zn₀.₀₆₂₅Mg₀.₉₃₇₅S₀.₈₁₂₅Se₀.₁₈₇₅ on GaAs(110)", "substrate": "GaAs", "face": "110", "method": "VASP. Each layer is strained to the substrate's lattice and relaxed in r²SCAN+rVV10. Its band edges are HSE06's, plus the shift that spin–orbit coupling gives the valence edge in r²SCAN. A superlattice of the two, relaxed in r²SCAN, lines them up. An alloy's conduction edge is the centre of its lowest unfolded valley. Its valence edge comes from the centre of its cell's three top levels, split again by the standard three-band formula, with its parents' calculated splitting under this strain and the cell's own strength of spin–orbit coupling.", "check_against_measurements": {"summary": "Against 14 measured junctions between families, the barrier for holes missed by 0.38 eV on average and by up to 0.75. Ten have germanium or its tin alloy as one side, six of them from one laboratory, and all ten steps came out too large in size. Only two join a III–V to a II–VI, and both came out about 0.2 eV too small. The other two, with silicon and copper chloride, came out 0.6 eV too small, and silicon-rich layers were left out of these rules after that was seen. Ten were measured on (001), where the offset depends on the interface's make-up, and all were calculated on (110). Barriers for electrons missed by 0.34 on average, their changes were no better than predicting none, and the gaps weren't scored.", "properties": {"barrier for holes": {"bar": "missed, with values 0.38 eV off on average against a bar of 0.34, though its error in a change is 0.17 where predicting no change has 0.49", "least_change_taken_as_resolved": "0.65 eV"}}, "failed": {"barrier for electrons": "an error in a change of 0.34 eV, against a bar of 0.17 and 0.33 for predicting no change"}}, "limits": "The atoms are at rest and the interfaces abrupt. Each layer is taken as coherent and uniform, whether or not it could be grown so. This method's gaps are mostly too small, by up to about 0.3 eV in cubic III–V compounds, 0.5 in cubic II–VI ones and 0.9 in ZnO, so it can close a narrow gap that is really open. Real interfaces between families mix and dope each other, which is left out. Against the centre of the top levels in cells of 256 atoms, in r²SCAN without spin–orbit coupling, an alloy's valence edge was mostly within 0.04 eV, but up to 0.12 too low in alloys of very unlike anions, whose highest, partly localised level lay up to 0.18 above it. The small cell also mixes the valleys, so the conduction edge can lie 0.3 eV above the cell's lowest level, and is then uncertain by about 0.1.", "definition": "A barrier is the step in energy that a carrier meets in passing from the first layer into the second, as the mean of the superlattice's two interfaces. For electrons it is the second layer's conduction edge less the first's, and for holes the first layer's valence edge less the second's.", "barriers_eV": {"HSE06": {"electrons": 0.417, "holes": 2.885}, "HSE06 with spin–orbit coupling": {"electrons": 0.417, "holes": 2.926}}, "alignment_as_calculated": "of type I, with both carriers in the first layer, though its smaller barrier is near enough to zero for the method's error to change the type", "first_layer": {"material": "Ge", "cell": "four atoms", "unstrained_a_by_Vegards_law_A": 5.65, "mean_strain_in_plane_percent": 0.02, "strain_along_growth_axis_percent": 0.04, "mean_tensile_stress_in_plane_GPa": -0.0, "mean_bond_lengths_A": {"Ge–Ge": 2.447}, "band_gap_eV": {"HSE06": 0.806, "HSE06 with spin–orbit coupling": 0.711}, "HSE06_valleys_above_conduction_edge_eV": {"L": [0.0, 0.0, -0.0, -0.0], "Γ": [0.08], "Δ": [0.24, 0.24, 0.24], "X": [0.44, 0.44, 0.44]}, "r2SCAN_splitting_of_top_two_valence_bands_eV": 0.002, "structure_before_relaxing": {"cell_A": [[3.996, 0.0, 0.0], [0.0, 5.651, 0.0], [0.0, 0.0, 3.995]], "symbols": ["Ge", "Ge", "Ge", "Ge"], "positions_A": [[0.0, 0.0, 0.999], [0.0, 1.413, 2.996], [1.998, 2.826, 2.996], [1.998, 4.238, 0.999]]}, "structure_after_relaxing": {"cell_A": [[3.996, 0.0, 0.0], [0.0, 5.651, 0.0], [0.0, 0.0, 3.997]], "symbols": ["Ge", "Ge", "Ge", "Ge"], "positions_A": [[0.0, 0.0, 0.999], [-0.0, 1.413, 2.998], [1.998, 2.826, 2.998], [1.998, 4.238, 0.999]]}}, "second_layer": {"material": "Zn0.0625Mg0.9375S0.8125Se0.1875", "cell": "one special quasirandom structure of 32 atoms", "unstrained_a_by_Vegards_law_A": 5.683, "mean_strain_in_plane_percent": -0.56, "strain_along_growth_axis_percent": 0.5, "mean_tensile_stress_in_plane_GPa": -0.6, "mean_bond_lengths_A": {"Mg–S": 2.445, "Mg–Se": 2.536, "Zn–S": 2.36, "Zn–Se": 2.45}, "band_gap_eV": {"HSE06": 4.108, "HSE06 with spin–orbit coupling": 4.054}, "HSE06_valleys_above_conduction_edge_eV": {"Γ": [0.0], "X": [0.42, 0.43, 0.4], "Δ": [0.62, 0.63, 0.6], "L": [1.72, 1.71, 1.66, 1.65]}, "splitting_of_top_two_valence_bands_from_its_parents_under_this_strain_eV": 0.039, "small_cells_own_highest_level_above_the_valence_edge_eV": 0.031, "structure_before_relaxing": {"cell_A": [[7.992, 0.0, 0.0], [0.0, 11.302, 0.0], [0.0, 0.0, 8.064]], "symbols": ["Zn", "S", "Mg", "S", "Mg", "S", "Mg", "S", "Mg", "S", "Mg", "Se", "Mg", "S", "Mg", "S", "Mg", "S", "Mg", "S", "Mg", "Se", "Mg", "S", "Mg", "S", "Mg", "S", "Mg", "Se", "Mg", "S"], "positions_A": [[0.0, 0.0, 1.008], [0.0, 1.413, 3.024], [1.998, 2.826, 3.024], [1.998, 4.238, 1.008], [0.0, 0.0, 5.04], [0.0, 1.413, 7.056], [1.998, 2.826, 7.056], [1.998, 4.238, 5.04], [0.0, 5.651, 1.008], [0.0, 7.064, 3.024], [1.998, 8.476, 3.024], [1.998, 9.889, 1.008], [0.0, 5.651, 5.04], [0.0, 7.064, 7.056], [1.998, 8.476, 7.056], [1.998, 9.889, 5.04], [3.996, 0.0, 1.008], [3.996, 1.413, 3.024], [5.994, 2.826, 3.024], [5.994, 4.238, 1.008], [3.996, 0.0, 5.04], [3.996, 1.413, 7.056], [5.994, 2.826, 7.056], [5.994, 4.238, 5.04], [3.996, 5.651, 1.008], [3.996, 7.064, 3.024], [5.994, 8.476, 3.024], [5.994, 9.889, 1.008], [3.996, 5.651, 5.04], [3.996, 7.064, 7.056], [5.994, 8.476, 7.056], [5.994, 9.889, 5.04]]}, "structure_after_relaxing": {"cell_A": [[7.992, 0.0, 0.0], [0.0, 11.302, 0.0], [0.0, 0.0, 8.077]], "symbols": ["Zn", "S", "Mg", "S", "Mg", "S", "Mg", "S", "Mg", "S", "Mg", "Se", "Mg", "S", "Mg", "S", "Mg", "S", "Mg", "S", "Mg", "Se", "Mg", "S", "Mg", "S", "Mg", "S", "Mg", "Se", "Mg", "S"], "positions_A": [[-0.053, 0.064, 1.016], [-0.008, 1.38, 2.971], [1.986, 2.801, 3.01], [1.976, 4.243, 1.036], [-0.003, 0.028, 5.025], [-0.022, 1.366, 7.116], [1.912, 2.861, 7.095], [1.967, 4.197, 5.033], [-0.0, 5.681, 1.028], [-0.007, 7.043, 3.046], [1.993, 8.422, 3.062], [1.932, 9.929, 1.016], [-0.006, 5.636, 5.034], [-0.015, 7.035, 7.054], [1.93, 8.498, 6.992], [1.975, 9.896, 5.005], [4.059, 0.023, 1.05], [4.003, 1.428, 3.029], [6.007, 2.809, 3.013], [6.013, 4.245, 1.038], [3.997, -0.043, 4.97], [3.993, 1.428, 7.037], [6.053, 2.881, 7.091], [6.021, 4.198, 5.03], [3.995, 5.619, 1.091], [4.02, 7.056, 3.061], [6.022, 8.488, 3.034], [6.068, 9.935, 1.041], [3.998, 5.57, 5.014], [4.012, 7.059, 7.076], [6.065, 8.56, 7.084], [6.016, 9.893, 5.033]]}}, "superlattice_before_relaxing": {"cell_A": [[7.992, 0.0, 0.0], [0.0, 11.302, 0.0], [0.0, 0.0, 32.141]], "symbols": ["Ge", "Ge", "Ge", "Ge", "Ge", "Ge", "Ge", "Ge", "Ge", "Ge", "Ge", "Ge", "Ge", "Ge", "Ge", "Ge", "Ge", "Ge", "Ge", "Ge", "Ge", "Ge", "Ge", "Ge", "Ge", "Ge", "Ge", "Ge", "Ge", "Ge", "Ge", "Ge", "Ge", "Ge", "Ge", "Ge", "Ge", "Ge", "Ge", "Ge", "Ge", "Ge", "Ge", "Ge", "Ge", "Ge", "Ge", "Ge", "Ge", "Ge", "Ge", "Ge", "Ge", "Ge", "Ge", "Ge", "Ge", "Ge", "Ge", "Ge", "Ge", "Ge", "Ge", "Ge", "Zn", "S", "Mg", "S", "Mg", "S", "Mg", "S", "Mg", "S", "Mg", "Se", "Mg", "S", "Mg", "S", "Mg", "S", "Mg", "S", "Mg", "Se", "Mg", "S", "Mg", "S", "Mg", "S", "Mg", "Se", "Mg", "S", "Zn", "S", "Mg", "S", "Mg", "S", "Mg", "S", "Mg", "S", "Mg", "Se", "Mg", "S", "Mg", "S", "Mg", "S", "Mg", "S", "Mg", "Se", "Mg", "S", "Mg", "S", "Mg", "S", "Mg", "Se", "Mg", "S"], "positions_A": [[0.0, 0.0, 0.999], [0.0, 1.413, 2.998], [1.998, 2.826, 2.998], [1.998, 4.238, 0.999], [0.0, 0.0, 4.996], [0.0, 1.413, 6.994], [1.998, 2.826, 6.994], [1.998, 4.238, 4.996], [0.0, 0.0, 8.993], [0.0, 1.413, 10.991], [1.998, 2.826, 10.991], [1.998, 4.238, 8.993], [0.0, 0.0, 12.99], [0.0, 1.413, 14.988], [1.998, 2.826, 14.988], [1.998, 4.238, 12.99], [0.0, 5.651, 0.999], [0.0, 7.064, 2.998], [1.998, 8.477, 2.998], [1.998, 9.889, 0.999], [0.0, 5.651, 4.996], [0.0, 7.064, 6.994], [1.998, 8.477, 6.994], [1.998, 9.889, 4.996], [0.0, 5.651, 8.993], [0.0, 7.064, 10.991], [1.998, 8.477, 10.991], [1.998, 9.889, 8.993], [0.0, 5.651, 12.99], [0.0, 7.064, 14.988], [1.998, 8.477, 14.988], [1.998, 9.889, 12.99], [3.996, 0.0, 0.999], [3.996, 1.413, 2.998], [5.994, 2.826, 2.998], [5.994, 4.238, 0.999], [3.996, 0.0, 4.996], [3.996, 1.413, 6.994], [5.994, 2.826, 6.994], [5.994, 4.238, 4.996], [3.996, 0.0, 8.993], [3.996, 1.413, 10.991], [5.994, 2.826, 10.991], [5.994, 4.238, 8.993], [3.996, 0.0, 12.99], [3.996, 1.413, 14.988], [5.994, 2.826, 14.988], [5.994, 4.238, 12.99], [3.996, 5.651, 0.999], [3.996, 7.064, 2.998], [5.994, 8.477, 2.998], [5.994, 9.889, 0.999], [3.996, 5.651, 4.996], [3.996, 7.064, 6.994], [5.994, 8.477, 6.994], [5.994, 9.889, 4.996], [3.996, 5.651, 8.993], [3.996, 7.064, 10.991], [5.994, 8.477, 10.991], [5.994, 9.889, 8.993], [3.996, 5.651, 12.99], [3.996, 7.064, 14.988], [5.994, 8.477, 14.988], [5.994, 9.889, 12.99], [7.939, 0.064, 17.004], [7.984, 1.38, 18.958], [1.986, 2.801, 18.997], [1.976, 4.243, 17.024], [7.989, 0.028, 21.012], [7.97, 1.366, 23.103], [1.912, 2.861, 23.083], [1.967, 4.197, 21.02], [7.991, 5.681, 17.016], [7.985, 7.043, 19.033], [1.993, 8.422, 19.05], [1.932, 9.929, 17.003], [7.986, 5.636, 21.022], [7.976, 7.035, 23.042], [1.93, 8.498, 22.98], [1.975, 9.896, 20.993], [4.059, 0.023, 17.038], [4.003, 1.428, 19.016], [6.007, 2.809, 19.001], [6.013, 4.245, 17.025], [3.997, 11.259, 20.958], [3.993, 1.428, 23.024], [6.053, 2.881, 23.079], [6.021, 4.198, 21.017], [3.995, 5.619, 17.078], [4.02, 7.056, 19.048], [6.022, 8.488, 19.021], [6.068, 9.935, 17.028], [3.998, 5.57, 21.001], [4.012, 7.059, 23.064], [6.065, 8.56, 23.071], [6.016, 9.893, 21.02], [7.939, 0.064, 25.081], [7.984, 1.38, 27.035], [1.986, 2.801, 27.074], [1.976, 4.243, 25.101], [7.989, 0.028, 29.089], [7.97, 1.366, 31.18], [1.912, 2.861, 31.16], [1.967, 4.197, 29.097], [7.991, 5.681, 25.093], [7.985, 7.043, 27.11], [1.993, 8.422, 27.127], [1.932, 9.929, 25.08], [7.986, 5.636, 29.099], [7.976, 7.035, 31.119], [1.93, 8.498, 31.057], [1.975, 9.896, 29.07], [4.059, 0.023, 25.115], [4.003, 1.428, 27.093], [6.007, 2.809, 27.078], [6.013, 4.245, 25.102], [3.997, 11.259, 29.035], [3.993, 1.428, 31.101], [6.053, 2.881, 31.156], [6.021, 4.198, 29.094], [3.995, 5.619, 25.155], [4.02, 7.056, 27.125], [6.022, 8.488, 27.098], [6.068, 9.935, 25.105], [3.998, 5.57, 29.078], [4.012, 7.059, 31.141], [6.065, 8.56, 31.148], [6.016, 9.893, 29.097]]}, "superlattice_after_relaxing": {"cell_A": [[7.992, 0.0, 0.0], [0.0, 11.302, 0.0], [0.0, 0.0, 32.141]], "symbols": ["Ge", "Ge", "Ge", "Ge", "Ge", "Ge", "Ge", "Ge", "Ge", "Ge", "Ge", "Ge", "Ge", "Ge", "Ge", "Ge", "Ge", "Ge", "Ge", "Ge", "Ge", "Ge", "Ge", "Ge", "Ge", "Ge", "Ge", "Ge", "Ge", "Ge", "Ge", "Ge", "Ge", "Ge", "Ge", "Ge", "Ge", "Ge", "Ge", "Ge", "Ge", "Ge", "Ge", "Ge", "Ge", "Ge", "Ge", "Ge", "Ge", "Ge", "Ge", "Ge", "Ge", "Ge", "Ge", "Ge", "Ge", "Ge", "Ge", "Ge", "Ge", "Ge", "Ge", "Ge", "Zn", "S", "Mg", "S", "Mg", "S", "Mg", "S", "Mg", "S", "Mg", "Se", "Mg", "S", "Mg", "S", "Mg", "S", "Mg", "S", "Mg", "Se", "Mg", "S", "Mg", "S", "Mg", "S", "Mg", "Se", "Mg", "S", "Zn", "S", "Mg", "S", "Mg", "S", "Mg", "S", "Mg", "S", "Mg", "Se", "Mg", "S", "Mg", "S", "Mg", "S", "Mg", "S", "Mg", "Se", "Mg", "S", "Mg", "S", "Mg", "S", "Mg", "Se", "Mg", "S"], "positions_A": [[-0.003, 0.106, 1.123], [-0.004, 1.692, 3.002], [1.992, 3.099, 3.026], [1.981, 4.348, 0.93], [-0.004, 0.246, 4.993], [-0.006, 1.669, 6.996], [1.992, 3.084, 7.034], [1.997, 4.49, 5.033], [-0.005, 0.259, 9.001], [-0.002, 1.672, 11.001], [1.996, 3.084, 11.039], [1.991, 4.499, 9.034], [-0.003, 0.262, 12.996], [-0.02, 1.517, 15.09], [1.993, 2.91, 14.922], [1.988, 4.512, 13.043], [-0.002, 5.759, 1.134], [-0.004, 7.344, 3.007], [1.991, 8.75, 3.03], [1.983, 10.001, 0.939], [-0.005, 5.897, 4.992], [-0.006, 7.322, 6.99], [1.993, 8.735, 7.027], [1.998, 10.143, 5.032], [-0.005, 5.913, 8.991], [-0.003, 7.32, 10.988], [1.996, 8.731, 11.018], [1.993, 10.148, 9.022], [-0.006, 5.93, 12.992], [-0.001, 7.172, 15.084], [1.99, 8.563, 14.86], [2.0, 10.162, 13.008], [3.994, 0.061, 1.166], [3.993, 1.687, 3.004], [5.993, 3.099, 3.027], [6.007, 4.348, 0.933], [3.992, 0.259, 5.001], [3.992, 1.674, 7.0], [5.99, 3.085, 7.031], [5.986, 4.491, 5.032], [3.991, 0.258, 8.994], [3.99, 1.668, 10.989], [5.988, 3.078, 11.03], [5.991, 4.498, 9.03], [3.992, 0.281, 12.993], [4.001, 1.53, 15.086], [5.985, 2.932, 14.898], [5.995, 4.518, 13.02], [3.994, 5.711, 1.161], [3.992, 7.337, 3.002], [5.993, 8.751, 3.026], [6.003, 9.997, 0.929], [3.992, 5.909, 5.001], [3.991, 7.324, 7.003], [5.989, 8.737, 7.032], [5.985, 10.142, 5.032], [3.991, 5.908, 8.999], [3.988, 7.308, 11.001], [5.985, 8.725, 11.035], [5.988, 10.147, 9.035], [3.995, 5.928, 13.019], [4.0, 7.199, 15.106], [6.007, 8.591, 14.911], [5.986, 10.165, 13.027], [7.916, -0.004, 16.965], [7.979, 1.153, 19.043], [1.981, 2.541, 19.002], [2.001, 4.045, 17.032], [7.989, -0.225, 21.051], [7.986, 1.136, 23.1], [1.931, 2.623, 23.035], [1.972, 3.976, 20.993], [7.994, 5.481, 17.055], [7.985, 6.81, 19.092], [1.986, 8.188, 19.042], [1.925, 9.794, 17.025], [7.989, 5.408, 21.062], [7.985, 6.801, 23.061], [1.937, 8.251, 22.97], [1.976, 9.652, 20.987], [4.077, -0.121, 17.064], [4.006, 1.199, 19.096], [6.01, 2.564, 19.004], [5.991, 4.051, 17.019], [4.003, 11.001, 21.001], [4.007, 1.184, 23.048], [6.066, 2.637, 23.032], [6.026, 3.978, 20.994], [3.995, 5.493, 17.056], [4.016, 6.84, 19.083], [6.023, 8.241, 18.983], [6.075, 9.759, 17.009], [4.005, 5.339, 20.999], [4.019, 6.82, 23.057], [6.073, 8.31, 23.025], [6.022, 9.644, 20.985], [7.951, -0.182, 25.06], [7.984, 1.132, 27.013], [1.98, 2.543, 27.001], [1.981, 3.997, 25.048], [7.991, -0.234, 29.051], [7.993, 1.199, 31.093], [1.924, 2.718, 31.049], [1.972, 3.983, 28.969], [7.998, 5.428, 25.083], [7.983, 6.796, 27.101], [1.988, 8.173, 27.095], [1.945, 9.685, 25.059], [7.991, 5.403, 29.102], [7.991, 6.855, 31.117], [1.928, 8.366, 31.075], [1.976, 9.653, 29.014], [4.072, -0.231, 25.133], [4.009, 1.186, 27.106], [6.018, 2.564, 27.016], [6.021, 3.999, 25.052], [3.997, 10.995, 29.036], [3.994, 1.231, 31.095], [6.067, 2.71, 31.061], [6.025, 3.983, 28.989], [4.0, 5.361, 25.126], [4.019, 6.816, 27.086], [6.022, 8.232, 27.013], [6.078, 9.691, 25.046], [4.001, 5.324, 29.023], [3.995, 6.871, 31.079], [6.062, 8.367, 31.049], [6.017, 9.652, 28.981]]}, "run_times": ["r²SCAN+rVV10 relaxation of a strained layer in VASP, 2 runs (4 to 32 atoms): 121 to 2,917 s each on 16 vCPUs (AMD EPYC).", "r²SCAN and HSE06 levels of a strained layer in VASP, 2 runs (4 to 32 atoms): 413 to 1,000 s each on 16 vCPUs (AMD EPYC).", "r²SCAN levels of a strained layer, without and with spin–orbit coupling, in VASP, 2 runs (4 to 32 atoms): 45 to 573 s each on 16 vCPUs (AMD EPYC).", "r²SCAN relaxation of the superlattice in VASP (128 atoms): 3,642 s on 60 vCPUs (AMD EPYC)."]}